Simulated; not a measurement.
{"formula": "SrRhPtGa2", "space_group": "P4/nmm", "property": "orbital make-up of the electronic states", "method": {"name": "r²SCAN, with Löwdin's projections of the states", "program": "our DFT code", "known_error": "In our tests on 61 crystals, our DFT code and VASP agreed within 0.05 eV on a centre and 1 point on a share nine times in ten, but another choice of orbitals often changes a share by 10 to 60% of itself, and typically moves a centre by 0.1 eV, or by 0.3 for an early metal's d and 0.7 for a metal's p."}, "notes": ["Our DFT code projects the states on free atoms' orbitals, made orthogonal by Löwdin's method, and our own script averages over energy, so counts and shares are approximate.", "A shell's centre is the mean energy of the middle 80% of its filled states, over all its element's atoms, and its marks are the means around their 10% and 90% points. Its count includes its share of the bonds, so a formally empty shell has one too.", "Energies are from the Fermi level, and states are counted down to −12 eV, or −17 for Ga 4s and Ga 4p. A shell may have gaps between its marks, so its centre is a mean and needn't be a level. Weight in a distant band can pull a mark far out, and the centre too.", "Densities of states are of both spins, and are converged to about 5%, except beside narrow peaks and in dips. Those at the Fermi level are averaged over about 0.1 eV, so beside a steep edge they take in its tail.", "The rest of the states lies in shells that aren't named, such as most elements' outer s, or in no orbital, as between the atoms. Most metals' empty p shells aren't projected on, so their neighbours' counts and shares take in part of that weight.", "The empty d shell of Sr is projected on for the shares, and not for the counts.", "The d shell of Sr is wide enough to take in part of the neighbours' states, so its weight at the Fermi level can be too high.", "These states are calculated without spin–orbit coupling, which would split Pt 5d."], "values": {"filled_shells": {"Rh 4d": {"electrons_per_atom": 8.5, "centre_eV": -2.21, "lower_mark_eV": -3.9, "upper_mark_eV": -1.1}, "Pt 5d": {"electrons_per_atom": 9.1, "centre_eV": -3.52, "lower_mark_eV": -5.0, "upper_mark_eV": -2.2}, "Ga 4s": {"electrons_per_atom": 1.3, "centre_eV": -6.61, "lower_mark_eV": -8.7, "upper_mark_eV": -1.7}, "Ga 4p": {"electrons_per_atom": 2.2, "centre_eV": -3.09, "lower_mark_eV": -6.2, "upper_mark_eV": -0.5}}, "states_at_the_fermi_level_per_eV_per_atom": 0.39, "mean_states_per_eV_per_atom_in_ranges_from_the_fermi_level": {"−1.5 to 0 eV": 0.53, "−0.3 to 0 eV": 0.41, "0 to 0.3 eV": 0.39, "0 to 1.5 eV": 0.42}, "shares_at_the_fermi_level_percent": {"Ga 4p": 42, "Rh 4d": 15, "Sr 4d": 15, "Pt 5d": 13, "Ga 4s": 7, "the rest": 8}, "states_at_the_fermi_level_per_eV_per_atom_of_its_element": {"Sr 4d": 0.3, "Rh 4d": 0.3, "Pt 5d": 0.25, "Ga 4s": 0.064, "Ga 4p": 0.41}}, "structure": {"origin_choice": 2, "cell": {"a": 4.374, "c": 10.12}, "sites": [["Sr", "2c", 0.25, 0.25, 0.2394], ["Rh", "2a", 0.75, 0.25, 0], ["Pt", "2c", 0.25, 0.25, 0.629], ["Ga", "2b", 0.75, 0.25, 0.5], ["Ga", "2c", 0.25, 0.25, 0.8836]], "relaxed_in": "r²SCAN", "starting_structure": "a calculated one from the Open Quantum Materials Database"}, "ground_state": {"method": "r²SCAN", "program": "our DFT code", "energy_above_hull_meV_per_atom": 0, "magnetic_order": "none"}, "notes_on_the_results": {"notes": ["Within 1.5 eV of the Fermi level the density of states, per eV and atom and averaged over about 0.1 eV, is highest (1.23) at the lower end of that range. Within 1.5 eV of the Fermi level it is lowest (0.31) at +0.45 eV."]}, "run_times": {"this_property": ["Our DFT code, r²SCAN single point with density of states, 2 runs (10 atoms, 256 k-points, 1,575-point k-mesh for the density of states): 19 to 24 s each on 16 vCPUs (AMD EPYC).", "Of these, the runs added for the analysis of the shells (methods run: r²SCAN) used 5.1 vCPU-minutes.", "Of these, the runs added for the analysis of the Fermi level (methods run: r²SCAN) used 6.4 vCPU-minutes.", "A calculation may also rest on runs that weren't added for it."]}}